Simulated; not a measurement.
{"material": "amorphous Y₂Zn₂O₅ on GaN", "family": "amorphous insulators on GaN and silicon carbide", "design": {"channel": "GaN", "host": "Zn", "guest": "Y", "share": 0.5, "nitrogen": 0}, "what": "one periodic stack of amorphous Y₂Zn₂O₅ and GaN(0001), with two interfaces", "formula": "Ga120Y26Zn26H18N120O74", "method": "Quenched from the melt with the learned potential PET-MAD, and partly relaxed in r²SCAN with the channel's inner planes held. The barriers use this stack's line-up, HSE06 edges for the channel, and dielectric-dependent PBE0 edges for the vibrating glass. The channel is two mirrored halves, whose backs are capped with hydrogen and face each other across a gap.", "check_against_measurements": {"summary": "Barriers for holes were compared with 18 photoemission values from three groups, mostly of simple oxides on GaN. A change of insulator within one group's values was 0.63 eV off, against 1.03 eV for predicting no change, but among the metal oxides alone it was hardly better than predicting no change. Barriers for electrons failed the same check (1.6 eV off, no better than no change), and oxynitrides, the interface's own dipole and the other properties are unchecked.", "properties": {"barrier for holes": {"bar": "missed, with an error in a change of 0.63 eV, where 0.5 was allowed and predicting no change gives 1.03", "least_change_taken_as_resolved": "0.65 eV"}}, "failed": {"barrier for electrons": "an error in a change of 1.63 eV, against a bar of 0.50 and 1.60 for predicting no change"}}, "known_limit": "Against 12 measured cases on GaN and SiC, ten of this method's conduction edges were within about 0.8 eV, as often high as low. MgO's was about 3 eV too low, and that of an oxide of Al and Ti 1.5 eV too high. So a change in the barrier for electrons between insulators was no better than predicting none.", "caveats": ["By our own rule, a cell is partly crystallised if its cations' strongest Bragg peak is over half a perfect crystal's. Glassy ones have 0.15 to 0.4 of it, and some lie between.", "The hybrid's gaps of these glasses can miss those of real films by about 2 eV either way. Silica's is 9.9 eV against a measured 8.9 (Afanas'ev and Stesmans, 2000), and MgO's barriers on GaN are 2.3 eV for holes and 0.1 for electrons, against a measured 1.2 and 2.8 (Supardan and colleagues, 2019)."], "against_photoemission": "This very pair wasn't compared. In the check's ZnO on GaN, the barrier for holes is 0.71 eV below one group's measured value. This design may miss by another amount.", "quench_ps": 13.8, "partly_crystallised": false, "strongest_bragg_peak_of_the_cations": 0.406, "barriers_ev": {"electrons": 0.856, "holes": 0.527}, "r2scan_gap_at_one_k_point_ev": 1.943, "largest_force_left_ev_angstrom": 0.077, "structure_from_learned_potential": {"lattice_angstrom": [[9.567, 5.524, 0.0], [-9.567, 5.524, 0.0], [0.0, 0.0, 47.305]], "sites_fractional": [["Ga", 0.9969, 0.5, 0.595], ["Ga", 0.1637, 0.8327, 0.5912], ["Ga", 0.9987, 0.9978, 0.5914], ["Ga", 0.1626, 0.3314, 0.5939], ["Ga", 0.3271, 0.6663, 0.5925], ["Ga", 0.3328, 0.1706, 0.5922], ["Ga", 0.4944, 0.5009, 0.5933], ["Ga", 0.6584, 0.8318, 0.592], ["Ga", 0.4967, 0.0031, 0.5928], ["Ga", 0.6619, 0.3328, 0.595], ["Ga", 0.8262, 0.6644, 0.5929], ["Ga", 0.8306, 0.1662, 0.5936], ["N", 0.1603, 0.6641, 0.5792], ["N", 0.3305, 0.002, 0.5791], ["N", 0.1639, 0.1666, 0.5793], ["N", 0.3276, 0.4989, 0.5797], ["N", 0.4935, 0.8347, 0.5792], ["N", 0.4996, 0.3367, 0.5797], ["N", 0.661, 0.6662, 0.5793], ["N", 0.8302, 0.9991, 0.5798], ["N", 0.6653, 0.1682, 0.5802], ["N", 0.8297, 0.498, 0.5806], ["N", 0.9948, 0.8297, 0.5789], ["N", 0.9966, 0.3334, 0.5805], ["Ga", 0.1655, 0.6656, 0.5381], ["Ga", 0.3333, 0.0004, 0.538], ["Ga", 0.1667, 0.1672, 0.5381], ["Ga", 0.3327, 0.4997, 0.5384], ["Ga", 0.4989, 0.8335, 0.5381], ["Ga", 0.5007, 0.3342, 0.5384], ["Ga", 0.666, 0.6663, 0.5382], ["Ga", 0.8329, 0.0002, 0.5383], ["Ga", 0.6668, 0.1674, 0.5386], ["Ga", 0.8331, 0.4993, 0.539], ["Ga", 0.9991, 0.8325, 0.5378], ["Ga", 0.9998, 0.3337, 0.5388], ["N", 0.0, 0.5, 0.5247], ["N", 0.1667, 0.8333, 0.5247], ["N", 0.0, 0.0, 0.5247], ["N", 0.1667, 0.3333, 0.5247], ["N", 0.3333, 0.6667, 0.5247], ["N", 0.3333, 0.1667, 0.5247], ["N", 0.5, 0.5, 0.5247], ["N", 0.6667, 0.8333, 0.5247], ["N", 0.5, 0.0, 0.5247], ["N", 0.6667, 0.3333, 0.5247], ["N", 0.8333, 0.6667, 0.5247], ["N", 0.8333, 0.1667, 0.5247], ["Ga", 0.0, 0.5, 0.4833], ["Ga", 0.1667, 0.8333, 0.4833], ["Ga", 0.0, 0.0, 0.4833], ["Ga", 0.1667, 0.3333, 0.4833], ["Ga", 0.3333, 0.6667, 0.4833], ["Ga", 0.3333, 0.1667, 0.4833], ["Ga", 0.5, 0.5, 0.4833], ["Ga", 0.6667, 0.8333, 0.4833], ["Ga", 0.5, 0.0, 0.4833], ["Ga", 0.6667, 0.3333, 0.4833], ["Ga", 0.8333, 0.6667, 0.4833], ["Ga", 0.8333, 0.1667, 0.4833], ["N", 0.1667, 0.6667, 0.4698], ["N", 0.3333, 1.0, 0.4698], ["N", 0.1667, 0.1667, 0.4698], ["N", 0.3333, 0.5, 0.4698], ["N", 0.5, 0.8333, 0.4698], ["N", 0.5, 0.3333, 0.4698], ["N", 0.6667, 0.6667, 0.4698], ["N", 0.8333, 1.0, 0.4698], ["N", 0.6667, 0.1667, 0.4698], ["N", 0.8333, 0.5, 0.4698], ["N", 0.0, 0.8333, 0.4698], ["N", 1.0, 0.3333, 0.4698], ["Ga", 0.1667, 0.6667, 0.4284], ["Ga", 0.3333, 1.0, 0.4284], ["Ga", 0.1667, 0.1667, 0.4284], ["Ga", 0.3333, 0.5, 0.4284], ["Ga", 0.5, 0.8333, 0.4284], ["Ga", 0.5, 0.3333, 0.4284], ["Ga", 0.6667, 0.6667, 0.4284], ["Ga", 0.8333, 1.0, 0.4284], ["Ga", 0.6667, 0.1667, 0.4284], ["Ga", 0.8333, 0.5, 0.4284], ["Ga", 0.0, 0.8333, 0.4284], ["Ga", 1.0, 0.3333, 0.4284], ["N", 0.0, 0.5, 0.4149], ["N", 0.1667, 0.8333, 0.4149], ["N", 0.0, 0.0, 0.4149], ["N", 0.1667, 0.3333, 0.4149], ["N", 0.3333, 0.6667, 0.4149], ["N", 0.3333, 0.1667, 0.4149], ["N", 0.5, 0.5, 0.4149], ["N", 0.6667, 0.8333, 0.4149], ["N", 0.5, 0.0, 0.4149], ["N", 0.6667, 0.3333, 0.4149], ["N", 0.8333, 0.6667, 0.4149], ["N", 0.8333, 0.1667, 0.4149], ["Ga", 0.0, 0.5, 0.3735], ["Ga", 0.1667, 0.8333, 0.3735], ["Ga", 0.0, 0.0, 0.3735], ["Ga", 0.1667, 0.3333, 0.3735], ["Ga", 0.3333, 0.6667, 0.3735], ["Ga", 0.3333, 0.1667, 0.3735], ["Ga", 0.5, 0.5, 0.3735], ["Ga", 0.6667, 0.8333, 0.3735], ["Ga", 0.5, 0.0, 0.3735], ["Ga", 0.6667, 0.3333, 0.3735], ["Ga", 0.8333, 0.6667, 0.3735], ["Ga", 0.8333, 0.1667, 0.3735], ["N", 0.1667, 0.6667, 0.36], ["N", 0.3333, 1.0, 0.36], ["N", 0.1667, 0.1667, 0.36], ["N", 0.3333, 0.5, 0.36], ["N", 0.5, 0.8333, 0.36], ["N", 0.5, 0.3333, 0.36], ["N", 0.6667, 0.6667, 0.36], ["N", 0.8333, 1.0, 0.36], ["N", 0.6667, 0.1667, 0.36], ["N", 0.8333, 0.5, 0.36], ["N", 0.0, 0.8333, 0.36], ["N", 1.0, 0.3333, 0.36], ["H", 0.3333, 1.0, 0.3384], ["H", 0.1667, 0.1667, 0.3384], ["H", 0.3333, 0.5, 0.3384], ["H", 0.5, 0.8333, 0.3384], ["H", 0.6667, 0.6667, 0.3384], ["H", 0.6667, 0.1667, 0.3384], ["H", 0.8333, 0.5, 0.3384], ["H", 0.0, 0.8333, 0.3384], ["H", 1.0, 0.3333, 0.3384], ["Ga", 0.0059, 0.5006, 0.9997], ["Ga", 0.1736, 0.8346, 0.9997], ["Ga", 0.0048, 0.0012, 0.001], ["Ga", 0.1704, 0.3335, 0.9981], ["Ga", 0.3408, 0.6715, 0.9975], ["Ga", 0.3379, 0.1664, 0.0007], ["Ga", 0.5007, 0.5001, 0.9984], ["Ga", 0.6748, 0.8346, 0.9997], ["Ga", 0.5049, 0.0021, 0.0011], ["Ga", 0.6686, 0.3351, 0.007], ["Ga", 0.8357, 0.6675, 0.0005], ["Ga", 0.8401, 0.1705, 0.0009], ["N", 0.1731, 0.6684, 0.0128], ["N", 0.338, 0.0007, 0.0142], ["N", 0.1724, 0.1693, 0.0134], ["N", 0.3361, 0.5028, 0.0123], ["N", 0.5065, 0.8352, 0.0128], ["N", 0.5024, 0.3359, 0.0142], ["N", 0.668, 0.6652, 0.0133], ["N", 0.8368, 0.0015, 0.014], ["N", 0.6708, 0.1691, 0.0142], ["N", 0.8378, 0.501, 0.0136], ["N", 0.0046, 0.832, 0.0136], ["N", 0.0065, 0.3357, 0.0137], ["Ga", 0.1685, 0.6674, 0.0543], ["Ga", 0.3335, 0.9998, 0.0552], ["Ga", 0.1672, 0.1676, 0.0547], ["Ga", 0.3333, 0.5006, 0.0539], ["Ga", 0.5004, 0.8324, 0.0544], ["Ga", 0.4987, 0.334, 0.0558], ["Ga", 0.6663, 0.6663, 0.0546], ["Ga", 0.8335, 0.9996, 0.055], ["Ga", 0.6672, 0.1654, 0.056], ["Ga", 0.8359, 0.5019, 0.0557], ["Ga", 0.0011, 0.8334, 0.0548], ["Ga", 0.0017, 0.3339, 0.0547], ["N", 0.0, 0.5, 0.0684], ["N", 0.1667, 0.8333, 0.0684], ["N", 0.0, 0.0, 0.0684], ["N", 0.1667, 0.3333, 0.0684], ["N", 0.3333, 0.6667, 0.0684], ["N", 0.3333, 0.1667, 0.0684], ["N", 0.5, 0.5, 0.0684], ["N", 0.6667, 0.8333, 0.0684], ["N", 0.5, 0.0, 0.0684], ["N", 0.6667, 0.3333, 0.0684], ["N", 0.8333, 0.6667, 0.0684], ["N", 0.8333, 0.1667, 0.0684], ["Ga", 0.0, 0.5, 0.1098], ["Ga", 0.1667, 0.8333, 0.1098], ["Ga", 0.0, 0.0, 0.1098], ["Ga", 0.1667, 0.3333, 0.1098], ["Ga", 0.3333, 0.6667, 0.1098], ["Ga", 0.3333, 0.1667, 0.1098], ["Ga", 0.5, 0.5, 0.1098], ["Ga", 0.6667, 0.8333, 0.1098], ["Ga", 0.5, 0.0, 0.1098], ["Ga", 0.6667, 0.3333, 0.1098], ["Ga", 0.8333, 0.6667, 0.1098], ["Ga", 0.8333, 0.1667, 0.1098], ["N", 0.1667, 0.6667, 0.1233], ["N", 0.3333, 1.0, 0.1233], ["N", 0.1667, 0.1667, 0.1233], ["N", 0.3333, 0.5, 0.1233], ["N", 0.5, 0.8333, 0.1233], ["N", 0.5, 0.3333, 0.1233], ["N", 0.6667, 0.6667, 0.1233], ["N", 0.8333, 1.0, 0.1233], ["N", 0.6667, 0.1667, 0.1233], ["N", 0.8333, 0.5, 0.1233], ["N", 0.0, 0.8333, 0.1233], ["N", 1.0, 0.3333, 0.1233], ["Ga", 0.1667, 0.6667, 0.1647], ["Ga", 0.3333, 1.0, 0.1647], ["Ga", 0.1667, 0.1667, 0.1647], ["Ga", 0.3333, 0.5, 0.1647], ["Ga", 0.5, 0.8333, 0.1647], ["Ga", 0.5, 0.3333, 0.1647], ["Ga", 0.6667, 0.6667, 0.1647], ["Ga", 0.8333, 1.0, 0.1647], ["Ga", 0.6667, 0.1667, 0.1647], ["Ga", 0.8333, 0.5, 0.1647], ["Ga", 0.0, 0.8333, 0.1647], ["Ga", 1.0, 0.3333, 0.1647], ["N", 0.0, 0.5, 0.1782], ["N", 0.1667, 0.8333, 0.1782], ["N", 0.0, 0.0, 0.1782], ["N", 0.1667, 0.3333, 0.1782], ["N", 0.3333, 0.6667, 0.1782], ["N", 0.3333, 0.1667, 0.1782], ["N", 0.5, 0.5, 0.1782], ["N", 0.6667, 0.8333, 0.1782], ["N", 0.5, 0.0, 0.1782], ["N", 0.6667, 0.3333, 0.1782], ["N", 0.8333, 0.6667, 0.1782], ["N", 0.8333, 0.1667, 0.1782], ["Ga", 0.0, 0.5, 0.2196], ["Ga", 0.1667, 0.8333, 0.2196], ["Ga", 0.0, 0.0, 0.2196], ["Ga", 0.1667, 0.3333, 0.2196], ["Ga", 0.3333, 0.6667, 0.2196], ["Ga", 0.3333, 0.1667, 0.2196], ["Ga", 0.5, 0.5, 0.2196], ["Ga", 0.6667, 0.8333, 0.2196], ["Ga", 0.5, 0.0, 0.2196], ["Ga", 0.6667, 0.3333, 0.2196], ["Ga", 0.8333, 0.6667, 0.2196], ["Ga", 0.8333, 0.1667, 0.2196], ["N", 0.1667, 0.6667, 0.2331], ["N", 0.3333, 1.0, 0.2331], ["N", 0.1667, 0.1667, 0.2331], ["N", 0.3333, 0.5, 0.2331], ["N", 0.5, 0.8333, 0.2331], ["N", 0.5, 0.3333, 0.2331], ["N", 0.6667, 0.6667, 0.2331], ["N", 0.8333, 1.0, 0.2331], ["N", 0.6667, 0.1667, 0.2331], ["N", 0.8333, 0.5, 0.2331], ["N", 0.0, 0.8333, 0.2331], ["N", 1.0, 0.3333, 0.2331], ["H", 0.3333, 1.0, 0.2547], ["H", 0.1667, 0.1667, 0.2547], ["H", 0.3333, 0.5, 0.2547], ["H", 0.5, 0.8333, 0.2547], ["H", 0.6667, 0.6667, 0.2547], ["H", 0.6667, 0.1667, 0.2547], ["H", 0.8333, 0.5, 0.2547], ["H", 0.0, 0.8333, 0.2547], ["H", 1.0, 0.3333, 0.2547], ["Y", 0.6687, 0.3783, 0.8896], ["Y", 0.3897, 0.6963, 0.8305], ["O", 0.8169, 0.5447, 0.8584], ["O", 0.6327, 0.4881, 0.6813], ["O", 0.6553, 0.9927, 0.9157], ["O", 0.6153, 0.0261, 0.6868], ["O", 0.3156, 0.3009, 0.7954], ["O", 0.8149, 0.6634, 0.6319], ["Zn", 0.8647, 0.5146, 0.9408], ["O", 0.8331, 0.9251, 0.8522], ["Y", 0.046, 0.6334, 0.8697], ["Y", 0.3396, 0.3147, 0.933], ["O", 0.6435, 0.1916, 0.8705], ["Zn", 0.6594, 0.6478, 0.9434], ["O", 0.4633, 0.5531, 0.846], ["O", 0.3445, 0.3071, 0.6863], ["Zn", 0.317, 0.39, 0.7609], ["O", 0.0105, 0.509, 0.9612], ["O", 0.6515, 0.3273, 0.6343], ["O", 0.52, 0.0125, 0.9619], ["Zn", 0.1332, 0.2605, 0.8122], ["Y", 0.4099, 0.3255, 0.8376], ["O", 0.9024, 0.8937, 0.9071], ["O", 0.2031, 0.0494, 0.9127], ["O", 0.3611, 0.1031, 0.8288], ["O", 0.8171, 0.8811, 0.6788], ["O", 0.5241, 0.2791, 0.7371], ["Zn", 0.3219, 0.0057, 0.6473], ["O", 0.7903, 0.152, 0.8272], ["O", 0.6836, 0.8283, 0.9599], ["O", 0.9978, 0.5005, 0.6348], ["Y", 0.1627, 0.1508, 0.6605], ["O", 0.8293, 0.1555, 0.6335], ["O", 0.226, 0.1908, 0.7416], ["O", 0.2178, 0.8948, 0.7901], ["O", 0.8305, 0.6574, 0.9613], ["Zn", 0.5145, 0.7091, 0.7649], ["Y", 0.7508, 0.068, 0.8723], ["O", 0.159, 0.3216, 0.6331], ["O", 0.4825, 0.505, 0.6325], ["Zn", 0.9901, 0.8189, 0.6483], ["Zn", 0.1532, 0.6738, 0.6529], ["O", 0.2813, 0.7739, 0.6853], ["O", 0.0508, 0.8471, 0.8584], ["O", 0.6197, 0.3577, 0.8125], ["O", 0.3384, 0.1798, 0.6313], ["Zn", 0.901, 0.2558, 0.7971], ["O", 0.3387, 0.6701, 0.7864], ["O", 0.8694, 0.3333, 0.7646], ["Y", 0.3533, 0.0169, 0.9362], ["O", 0.152, 0.6934, 0.7437], ["O", 0.6443, 0.8349, 0.631], ["O", 0.3695, 0.1756, 0.9625], ["Y", 0.4741, 0.8435, 0.6598], ["O", 0.9889, 0.8725, 0.746], ["Zn", 0.7627, 0.9873, 0.7003], ["Zn", 0.5309, 0.8499, 0.9446], ["O", 0.0864, 0.4069, 0.8116], ["Zn", 0.0395, 0.7692, 0.773], ["Y", 0.8145, 0.7379, 0.8744], ["Y", 0.1455, 0.8346, 0.711], ["O", 0.1813, 0.3391, 0.959], ["O", 0.9984, 0.9875, 0.6311], ["Y", 0.0119, 0.8338, 0.9369], ["O", 0.2413, 0.749, 0.847], ["O", 0.4586, 0.5467, 0.7392], ["O", 0.9435, 0.6507, 0.9085], ["Y", 0.3205, 0.6349, 0.7161], ["Zn", 0.3214, 0.5084, 0.6508], ["O", 0.9948, 0.7011, 0.6782], ["Zn", 0.2042, 0.3324, 0.7091], ["Zn", 0.8275, 0.9854, 0.6447], ["O", 0.8396, 0.1769, 0.9626], ["O", 0.9743, 0.1116, 0.7897], ["Zn", 0.4666, 0.5227, 0.8854], ["O", 0.7462, 0.5607, 0.7405], ["O", 0.3558, 0.6908, 0.9575], ["Y", 0.5721, 0.1233, 0.8252], ["Y", 0.0731, 0.0451, 0.876], ["O", 0.1813, 0.2475, 0.8522], ["Zn", 0.5661, 0.4688, 0.7202], ["Y", 0.994, 0.3255, 0.6639], ["Y", 0.7708, 0.9502, 0.8107], ["O", 0.3154, 0.6668, 0.6314], ["O", 0.926, 0.5905, 0.7904], ["Y", 0.5801, 0.0563, 0.7344], ["O", 0.6982, 0.3365, 0.933], ["O", 0.4543, 0.3264, 0.8868], ["Y", 0.8199, 0.4977, 0.6638], ["O", 0.8143, 0.3183, 0.6816], ["O", 0.5665, 0.9083, 0.8332], ["Zn", 0.1208, 0.3469, 0.8786], ["O", 0.1644, 0.8367, 0.6303], ["O", 0.4824, 0.6783, 0.6828], ["O", 0.9598, 0.1621, 0.8941], ["O", 0.7762, 0.0351, 0.7384], ["Y", 0.8703, 0.0374, 0.9353], ["O", 0.5522, 0.1183, 0.7785], ["O", 0.6472, 0.6049, 0.9034], ["O", 0.9982, 0.9919, 0.9628], ["Zn", 0.8003, 0.5138, 0.8201], ["Y", 0.3463, 0.121, 0.7743], ["Zn", 0.6715, 0.1725, 0.6555], ["Y", 0.6534, 0.6767, 0.6617], ["Zn", 0.4894, 0.349, 0.6534], ["O", 0.4921, 0.018, 0.6324], ["Y", 0.1765, 0.5107, 0.9352], ["O", 0.694, 0.7756, 0.7814], ["O", 0.1742, 0.4241, 0.7425], ["Zn", 0.687, 0.1646, 0.9414], ["Zn", 0.352, 0.1671, 0.7129], ["Zn", 0.3242, 0.8286, 0.7665], ["Zn", 0.7912, 0.733, 0.7542], ["Y", 0.9921, 0.0803, 0.7441], ["O", 0.4708, 0.8329, 0.7415], ["O", 0.1941, 0.8553, 0.9605], ["O", 0.0764, 0.4828, 0.8924], ["O", 0.2286, 0.0156, 0.6815], ["Y", 0.7063, 0.3835, 0.7663], ["O", 0.0245, 0.1735, 0.6933], ["O", 0.4994, 0.4864, 0.9597], ["O", 0.341, 0.9986, 0.7351], ["Y", 0.086, 0.5119, 0.7727], ["O", 0.1948, 0.4759, 0.683], ["O", 0.2948, 0.4493, 0.9059], ["Zn", 0.2187, 0.903, 0.8327]]}, "structure_after_r2scan": {"lattice_angstrom": [[9.567, 5.524, 0.0], [-9.567, 5.524, 0.0], [0.0, 0.0, 47.305]], "sites_fractional": [["Ga", 0.9965, 0.4996, 0.5948], ["Ga", 0.1634, 0.832, 0.5914], ["Ga", 0.9983, 0.9967, 0.5914], ["Ga", 0.1626, 0.331, 0.594], ["Ga", 0.3267, 0.6655, 0.5929], ["Ga", 0.3324, 0.1699, 0.5923], ["Ga", 0.4938, 0.5, 0.5934], ["Ga", 0.6573, 0.8303, 0.592], ["Ga", 0.4961, 0.0021, 0.5931], ["Ga", 0.6612, 0.3318, 0.595], ["Ga", 0.8257, 0.6634, 0.593], ["Ga", 0.8299, 0.1651, 0.5934], ["N", 0.1604, 0.6638, 0.5792], ["N", 0.3304, 0.0015, 0.5792], ["N", 0.1636, 0.1659, 0.5793], ["N", 0.3274, 0.4987, 0.5797], ["N", 0.4929, 0.834, 0.5793], ["N", 0.4989, 0.336, 0.5797], ["N", 0.6606, 0.6653, 0.5793], ["N", 0.8296, 0.9978, 0.5798], ["N", 0.6644, 0.1672, 0.5802], ["N", 0.829, 0.4973, 0.5806], ["N", 0.9944, 0.8288, 0.5789], ["N", 0.9963, 0.3328, 0.5804], ["Ga", 0.1656, 0.6656, 0.5383], ["Ga", 0.3334, 0.0004, 0.5381], ["Ga", 0.1667, 0.1672, 0.5382], ["Ga", 0.3326, 0.4997, 0.5386], ["Ga", 0.4987, 0.8335, 0.5382], ["Ga", 0.5006, 0.3342, 0.5385], ["Ga", 0.6659, 0.6662, 0.5383], ["Ga", 0.8328, 1.0, 0.5383], ["Ga", 0.6665, 0.1672, 0.5387], ["Ga", 0.833, 0.4993, 0.539], ["Ga", 0.999, 0.8323, 0.538], ["Ga", 0.9999, 0.3337, 0.5389], ["N", 0.0, 0.5, 0.5247], ["N", 0.1667, 0.8333, 0.5247], ["N", 0.0, 0.0, 0.5247], ["N", 0.1667, 0.3333, 0.5247], ["N", 0.3333, 0.6667, 0.5247], ["N", 0.3333, 0.1667, 0.5247], ["N", 0.5, 0.5, 0.5247], ["N", 0.6667, 0.8333, 0.5247], ["N", 0.5, 0.0, 0.5247], ["N", 0.6667, 0.3333, 0.5247], ["N", 0.8333, 0.6667, 0.5247], ["N", 0.8333, 0.1667, 0.5247], ["Ga", 0.0, 0.5, 0.4833], ["Ga", 0.1667, 0.8333, 0.4833], ["Ga", 0.0, 0.0, 0.4833], ["Ga", 0.1667, 0.3333, 0.4833], ["Ga", 0.3333, 0.6667, 0.4833], ["Ga", 0.3333, 0.1667, 0.4833], ["Ga", 0.5, 0.5, 0.4833], ["Ga", 0.6667, 0.8333, 0.4833], ["Ga", 0.5, 0.0, 0.4833], ["Ga", 0.6667, 0.3333, 0.4833], ["Ga", 0.8333, 0.6667, 0.4833], ["Ga", 0.8333, 0.1667, 0.4833], ["N", 0.1667, 0.6667, 0.4698], ["N", 0.3333, 1.0, 0.4698], ["N", 0.1667, 0.1667, 0.4698], ["N", 0.3333, 0.5, 0.4698], ["N", 0.5, 0.8333, 0.4698], ["N", 0.5, 0.3333, 0.4698], ["N", 0.6667, 0.6667, 0.4698], ["N", 0.8333, 1.0, 0.4698], ["N", 0.6667, 0.1667, 0.4698], ["N", 0.8333, 0.5, 0.4698], ["N", 0.0, 0.8333, 0.4698], ["N", 1.0, 0.3333, 0.4698], ["Ga", 0.1667, 0.6667, 0.4284], ["Ga", 0.3333, 1.0, 0.4284], ["Ga", 0.1667, 0.1667, 0.4284], ["Ga", 0.3333, 0.5, 0.4284], ["Ga", 0.5, 0.8333, 0.4284], ["Ga", 0.5, 0.3333, 0.4284], ["Ga", 0.6667, 0.6667, 0.4284], ["Ga", 0.8333, 1.0, 0.4284], ["Ga", 0.6667, 0.1667, 0.4284], ["Ga", 0.8333, 0.5, 0.4284], ["Ga", 0.0, 0.8333, 0.4284], ["Ga", 1.0, 0.3333, 0.4284], ["N", 0.0, 0.5, 0.4149], ["N", 0.1667, 0.8333, 0.4149], ["N", 0.0, 0.0, 0.4149], ["N", 0.1667, 0.3333, 0.4149], ["N", 0.3333, 0.6667, 0.4149], ["N", 0.3333, 0.1667, 0.4149], ["N", 0.5, 0.5, 0.4149], ["N", 0.6667, 0.8333, 0.4149], ["N", 0.5, 0.0, 0.4149], ["N", 0.6667, 0.3333, 0.4149], ["N", 0.8333, 0.6667, 0.4149], ["N", 0.8333, 0.1667, 0.4149], ["Ga", 0.0, 0.5, 0.3735], ["Ga", 0.1667, 0.8333, 0.3735], ["Ga", 0.0, 0.0, 0.3735], ["Ga", 0.1667, 0.3333, 0.3735], ["Ga", 0.3333, 0.6667, 0.3735], ["Ga", 0.3333, 0.1667, 0.3735], ["Ga", 0.5, 0.5, 0.3735], ["Ga", 0.6667, 0.8333, 0.3735], ["Ga", 0.5, 0.0, 0.3735], ["Ga", 0.6667, 0.3333, 0.3735], ["Ga", 0.8333, 0.6667, 0.3735], ["Ga", 0.8333, 0.1667, 0.3735], ["N", 0.1667, 0.6667, 0.36], ["N", 0.3333, 1.0, 0.36], ["N", 0.1667, 0.1667, 0.36], ["N", 0.3333, 0.5, 0.36], ["N", 0.5, 0.8333, 0.36], ["N", 0.5, 0.3333, 0.36], ["N", 0.6667, 0.6667, 0.36], ["N", 0.8333, 1.0, 0.36], ["N", 0.6667, 0.1667, 0.36], ["N", 0.8333, 0.5, 0.36], ["N", 0.0, 0.8333, 0.36], ["N", 1.0, 0.3333, 0.36], ["H", 0.3333, 1.0, 0.3384], ["H", 0.1667, 0.1667, 0.3384], ["H", 0.3333, 0.5, 0.3384], ["H", 0.5, 0.8333, 0.3384], ["H", 0.6667, 0.6667, 0.3384], ["H", 0.6667, 0.1667, 0.3384], ["H", 0.8333, 0.5, 0.3384], ["H", 0.0, 0.8333, 0.3384], ["H", 1.0, 0.3333, 0.3384], ["Ga", 0.0061, 0.5007, 0.9996], ["Ga", 0.1739, 0.8348, 0.9994], ["Ga", 0.0045, 0.001, 0.0008], ["Ga", 0.1705, 0.3333, 0.998], ["Ga", 0.3407, 0.6712, 0.9973], ["Ga", 0.3381, 0.1663, 0.0005], ["Ga", 0.5004, 0.4995, 0.9985], ["Ga", 0.6745, 0.8341, 0.9995], ["Ga", 0.5047, 0.0019, 0.0009], ["Ga", 0.6686, 0.3351, 0.0065], ["Ga", 0.8356, 0.6671, 0.0002], ["Ga", 0.8401, 0.1703, 0.0007], ["N", 0.1735, 0.6687, 0.0128], ["N", 0.3382, 0.0007, 0.0141], ["N", 0.1724, 0.169, 0.0133], ["N", 0.3361, 0.5027, 0.0124], ["N", 0.5064, 0.835, 0.0128], ["N", 0.5025, 0.3356, 0.0142], ["N", 0.6682, 0.6651, 0.0133], ["N", 0.8367, 0.0013, 0.014], ["N", 0.6708, 0.1691, 0.0141], ["N", 0.838, 0.5008, 0.0136], ["N", 0.0048, 0.832, 0.0134], ["N", 0.0066, 0.3356, 0.0136], ["Ga", 0.1685, 0.6674, 0.0541], ["Ga", 0.3334, 0.9998, 0.055], ["Ga", 0.1671, 0.1677, 0.0545], ["Ga", 0.3332, 0.5006, 0.0538], ["Ga", 0.5003, 0.8324, 0.0543], ["Ga", 0.4987, 0.334, 0.0556], ["Ga", 0.6664, 0.6664, 0.0545], ["Ga", 0.8334, 0.9996, 0.0549], ["Ga", 0.6671, 0.1655, 0.0557], ["Ga", 0.8357, 0.5018, 0.0555], ["Ga", 0.0011, 0.8334, 0.0546], ["Ga", 0.0018, 0.3339, 0.0546], ["N", 0.0, 0.5, 0.0684], ["N", 0.1667, 0.8333, 0.0684], ["N", 0.0, 0.0, 0.0684], ["N", 0.1667, 0.3333, 0.0684], ["N", 0.3333, 0.6667, 0.0684], ["N", 0.3333, 0.1667, 0.0684], ["N", 0.5, 0.5, 0.0684], ["N", 0.6667, 0.8333, 0.0684], ["N", 0.5, 0.0, 0.0684], ["N", 0.6667, 0.3333, 0.0684], ["N", 0.8333, 0.6667, 0.0684], ["N", 0.8333, 0.1667, 0.0684], ["Ga", 0.0, 0.5, 0.1098], ["Ga", 0.1667, 0.8333, 0.1098], ["Ga", 0.0, 0.0, 0.1098], ["Ga", 0.1667, 0.3333, 0.1098], ["Ga", 0.3333, 0.6667, 0.1098], ["Ga", 0.3333, 0.1667, 0.1098], ["Ga", 0.5, 0.5, 0.1098], ["Ga", 0.6667, 0.8333, 0.1098], ["Ga", 0.5, 0.0, 0.1098], ["Ga", 0.6667, 0.3333, 0.1098], ["Ga", 0.8333, 0.6667, 0.1098], ["Ga", 0.8333, 0.1667, 0.1098], ["N", 0.1667, 0.6667, 0.1233], ["N", 0.3333, 1.0, 0.1233], ["N", 0.1667, 0.1667, 0.1233], ["N", 0.3333, 0.5, 0.1233], ["N", 0.5, 0.8333, 0.1233], ["N", 0.5, 0.3333, 0.1233], ["N", 0.6667, 0.6667, 0.1233], ["N", 0.8333, 1.0, 0.1233], ["N", 0.6667, 0.1667, 0.1233], ["N", 0.8333, 0.5, 0.1233], ["N", 0.0, 0.8333, 0.1233], ["N", 1.0, 0.3333, 0.1233], ["Ga", 0.1667, 0.6667, 0.1647], ["Ga", 0.3333, 1.0, 0.1647], ["Ga", 0.1667, 0.1667, 0.1647], ["Ga", 0.3333, 0.5, 0.1647], ["Ga", 0.5, 0.8333, 0.1647], ["Ga", 0.5, 0.3333, 0.1647], ["Ga", 0.6667, 0.6667, 0.1647], ["Ga", 0.8333, 1.0, 0.1647], ["Ga", 0.6667, 0.1667, 0.1647], ["Ga", 0.8333, 0.5, 0.1647], ["Ga", 0.0, 0.8333, 0.1647], ["Ga", 1.0, 0.3333, 0.1647], ["N", 0.0, 0.5, 0.1782], ["N", 0.1667, 0.8333, 0.1782], ["N", 0.0, 0.0, 0.1782], ["N", 0.1667, 0.3333, 0.1782], ["N", 0.3333, 0.6667, 0.1782], ["N", 0.3333, 0.1667, 0.1782], ["N", 0.5, 0.5, 0.1782], ["N", 0.6667, 0.8333, 0.1782], ["N", 0.5, 0.0, 0.1782], ["N", 0.6667, 0.3333, 0.1782], ["N", 0.8333, 0.6667, 0.1782], ["N", 0.8333, 0.1667, 0.1782], ["Ga", 0.0, 0.5, 0.2196], ["Ga", 0.1667, 0.8333, 0.2196], ["Ga", 0.0, 0.0, 0.2196], ["Ga", 0.1667, 0.3333, 0.2196], ["Ga", 0.3333, 0.6667, 0.2196], ["Ga", 0.3333, 0.1667, 0.2196], ["Ga", 0.5, 0.5, 0.2196], ["Ga", 0.6667, 0.8333, 0.2196], ["Ga", 0.5, 0.0, 0.2196], ["Ga", 0.6667, 0.3333, 0.2196], ["Ga", 0.8333, 0.6667, 0.2196], ["Ga", 0.8333, 0.1667, 0.2196], ["N", 0.1667, 0.6667, 0.2331], ["N", 0.3333, 1.0, 0.2331], ["N", 0.1667, 0.1667, 0.2331], ["N", 0.3333, 0.5, 0.2331], ["N", 0.5, 0.8333, 0.2331], ["N", 0.5, 0.3333, 0.2331], ["N", 0.6667, 0.6667, 0.2331], ["N", 0.8333, 1.0, 0.2331], ["N", 0.6667, 0.1667, 0.2331], ["N", 0.8333, 0.5, 0.2331], ["N", 0.0, 0.8333, 0.2331], ["N", 1.0, 0.3333, 0.2331], ["H", 0.3333, 1.0, 0.2547], ["H", 0.1667, 0.1667, 0.2547], ["H", 0.3333, 0.5, 0.2547], ["H", 0.5, 0.8333, 0.2547], ["H", 0.6667, 0.6667, 0.2547], ["H", 0.6667, 0.1667, 0.2547], ["H", 0.8333, 0.5, 0.2547], ["H", 0.0, 0.8333, 0.2547], ["H", 1.0, 0.3333, 0.2547], ["Y", 0.6645, 0.3721, 0.8895], ["Y", 0.384, 0.6895, 0.8308], ["O", 0.8125, 0.54, 0.859], ["O", 0.6309, 0.4854, 0.6816], ["O", 0.6544, 0.9909, 0.9159], ["O", 0.6192, 0.027, 0.6869], ["O", 0.3126, 0.2946, 0.7951], ["O", 0.8139, 0.6623, 0.632], ["Zn", 0.8658, 0.5138, 0.9403], ["O", 0.8291, 0.9222, 0.8529], ["Y", 0.0428, 0.6288, 0.8693], ["Y", 0.3381, 0.3126, 0.9327], ["O", 0.6377, 0.1851, 0.8708], ["Zn", 0.658, 0.6449, 0.9435], ["O", 0.4616, 0.5495, 0.8461], ["O", 0.3383, 0.3054, 0.6864], ["Zn", 0.3148, 0.3824, 0.7601], ["O", 0.0115, 0.5086, 0.9612], ["O", 0.6503, 0.326, 0.6342], ["O", 0.5179, 0.0108, 0.9618], ["Zn", 0.1316, 0.2564, 0.8122], ["Y", 0.4082, 0.3225, 0.8372], ["O", 0.9018, 0.8916, 0.907], ["O", 0.2004, 0.0476, 0.913], ["O", 0.3575, 0.0994, 0.829], ["O", 0.8141, 0.8792, 0.6785], ["O", 0.515, 0.2762, 0.7379], ["Zn", 0.3219, 0.0051, 0.6476], ["O", 0.7849, 0.1458, 0.828], ["O", 0.6824, 0.8261, 0.96], ["O", 0.9962, 0.4999, 0.6345], ["Y", 0.1605, 0.149, 0.6602], ["O", 0.827, 0.1528, 0.6331], ["O", 0.2175, 0.1823, 0.7413], ["O", 0.2167, 0.8896, 0.7902], ["O", 0.8308, 0.6562, 0.9612], ["Zn", 0.5114, 0.702, 0.7656], ["Y", 0.7493, 0.0656, 0.8724], ["O", 0.1587, 0.3201, 0.633], ["O", 0.482, 0.5033, 0.6325], ["Zn", 0.989, 0.8173, 0.6486], ["Zn", 0.1533, 0.6738, 0.6532], ["O", 0.2829, 0.772, 0.6859], ["O", 0.046, 0.8426, 0.8583], ["O", 0.6155, 0.3532, 0.8133], ["O", 0.3373, 0.1778, 0.6314], ["Zn", 0.898, 0.2535, 0.7987], ["O", 0.3332, 0.6617, 0.7868], ["O", 0.8658, 0.3269, 0.7654], ["Y", 0.3526, 0.0169, 0.9357], ["O", 0.1471, 0.6872, 0.7441], ["O", 0.6418, 0.8317, 0.6309], ["O", 0.3689, 0.1746, 0.9624], ["Y", 0.4758, 0.8426, 0.6606], ["O", 0.9852, 0.8643, 0.7465], ["Zn", 0.7872, 0.0129, 0.6989], ["Zn", 0.5299, 0.8479, 0.9444], ["O", 0.083, 0.4029, 0.8127], ["Zn", 0.038, 0.7609, 0.773], ["Y", 0.8128, 0.7356, 0.8742], ["Y", 0.1457, 0.8315, 0.7112], ["O", 0.1808, 0.3384, 0.959], ["O", 0.9975, 0.9858, 0.631], ["Y", 0.012, 0.8336, 0.9368], ["O", 0.2433, 0.7495, 0.8489], ["O", 0.4572, 0.5427, 0.7395], ["O", 0.9497, 0.6518, 0.9087], ["Y", 0.319, 0.6286, 0.7162], ["Zn", 0.3227, 0.5088, 0.652], ["O", 0.996, 0.6988, 0.6782], ["Zn", 0.1915, 0.3231, 0.7092], ["Zn", 0.8253, 0.9822, 0.6442], ["O", 0.838, 0.1741, 0.9626], ["O", 0.9699, 0.1042, 0.7911], ["Zn", 0.4662, 0.5193, 0.8855], ["O", 0.7432, 0.5524, 0.7414], ["O", 0.3545, 0.6881, 0.9575], ["Y", 0.566, 0.115, 0.8253], ["Y", 0.0712, 0.0421, 0.8757], ["O", 0.1802, 0.2447, 0.8523], ["Zn", 0.5641, 0.4653, 0.7204], ["Y", 0.9926, 0.3258, 0.6627], ["Y", 0.765, 0.9437, 0.8111], ["O", 0.3148, 0.6663, 0.6317], ["O", 0.9256, 0.5844, 0.7914], ["Y", 0.5788, 0.0458, 0.7345], ["O", 0.6994, 0.3353, 0.9328], ["O", 0.4515, 0.3224, 0.8871], ["Y", 0.8189, 0.4968, 0.664], ["O", 0.8144, 0.3176, 0.6812], ["O", 0.561, 0.9022, 0.8322], ["Zn", 0.1199, 0.3447, 0.8783], ["O", 0.1641, 0.8365, 0.6304], ["O", 0.4761, 0.6695, 0.6822], ["O", 0.9584, 0.16, 0.8943], ["O", 0.7768, 0.0314, 0.7384], ["Y", 0.8694, 0.0357, 0.9349], ["O", 0.5524, 0.1179, 0.7784], ["O", 0.6468, 0.6025, 0.9037], ["O", 0.9971, 0.9915, 0.9628], ["Zn", 0.7959, 0.5105, 0.8203], ["Y", 0.344, 0.1155, 0.7739], ["Zn", 0.6697, 0.1718, 0.6556], ["Y", 0.6527, 0.6751, 0.6619], ["Zn", 0.4869, 0.3477, 0.6538], ["O", 0.4911, 0.0151, 0.6327], ["Y", 0.1751, 0.5081, 0.9348], ["O", 0.6912, 0.7688, 0.7823], ["O", 0.1717, 0.4193, 0.7426], ["Zn", 0.6856, 0.1619, 0.9411], ["Zn", 0.3479, 0.1642, 0.7127], ["Zn", 0.32, 0.8202, 0.7669], ["Zn", 0.7874, 0.7242, 0.7551], ["Y", 0.9865, 0.0681, 0.7462], ["O", 0.4673, 0.8248, 0.7421], ["O", 0.1949, 0.8562, 0.9604], ["O", 0.0748, 0.4803, 0.8922], ["O", 0.2276, 0.0143, 0.6817], ["Y", 0.6997, 0.3733, 0.7669], ["O", 0.0129, 0.1663, 0.692], ["O", 0.4982, 0.4836, 0.96], ["O", 0.3409, 0.9942, 0.735], ["Y", 0.0823, 0.5042, 0.7728], ["O", 0.1888, 0.4711, 0.6834], ["O", 0.2932, 0.4468, 0.9058], ["Zn", 0.2156, 0.899, 0.8327]]}, "definitions": "The barrier for holes is the channel's valence edge less the insulator's, and that for electrons is the insulator's conduction edge less the channel's. By our own rule, the glass's valence edge passes over one filled level for every 20 anions, which in oxides usually puts it 0.2 to 0.7 eV under the highest, and with nitrogen can put it further. Its conduction edge passes over up to as many empty levels that are spread over fewer than ten atoms.", "run_times": ["r²SCAN and HSE06 on the channel's crystal (4 atoms): 11 s on 16 vCPUs (Intel Xeon).", "melt, quench and vibrations of the glass with PET-MAD, 6 runs (117 atoms): 1,657 to 2,624 s each on 4 vCPUs (AMD EPYC).", "r²SCAN relaxation of the glass in the DFT code, 6 runs (117 atoms): 136 to 1,255 s each on 16 vCPUs (AMD EPYC, Intel Xeon).", "levels of the glass in the DFT code, once with HSE06 and twice with dielectric-dependent PBE0, 6 runs (117 atoms): 314 to 1,320 s each on 16 vCPUs (AMD EPYC, Intel Xeon).", "melt and quench of the insulator on the channel with PET-MAD, 10 runs (294 atoms): 1,247 to 6,400 s each on 16 vCPUs (AMD EPYC, Intel Xeon).", "r²SCAN relaxation of the stack in the DFT code, 10 runs (384 atoms): 388 to 863 s each on 16 vCPUs (Intel Xeon)."]}